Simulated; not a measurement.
{"defect": "a vacancy of O", "passivant": "H", "place": "0.3 Å into the Si₀.₇₅Ge₀.₂₅ from interface 1, strained Si₀.₇₅Ge₀.₂₅(001) under SiO₂", "stack": "SiO₂ on strained Si₀.₇₅Ge₀.₂₅(001)", "series": ["the passivants of one O vacancy (at O208, a vacancy of O) in a stack of SiO₂ on strained Si₀.₇₅Ge₀.₂₅(001), by the passivant", "H at the O vacancy of amorphous SiO₂ in a stack of SiO₂ on strained Si₀.₇₅Ge₀.₂₅(001), by its depth at interface 1, strained Si₀.₇₅Ge₀.₂₅(001) under SiO₂", "H, at the vacancy that O208 leaves in a stack of SiO₂ on Si(001) (model 3), and in stacks of the same bonding, by the channel's share of Ge"], "model": "The clean cell has 208 atoms and is 10.9 × 10.9 Å in the plane. It repeats 18 Å of Si₀.₇₅Ge₀.₂₅ and 12 Å of amorphous SiO₂, with no vacuum. In the plane the Si₀.₇₅Ge₀.₂₅ has r²SCAN's lattice constant of Si (a = 5.444 Å). The alloy is ordered, but its atoms that bond to the film's anions are all Si, and so are those that bear H. Its band edges are those of a 16-atom cell of another order, which in r²SCAN lay within 0.06 eV (about 10% of the gap) of the mean of six random 64-atom ones. The film is one small, fully bonded network of about 2.2 g/cm³, which stands in for the glass. The channel's atoms with one, two and three bonds to O number 2, 5 and 2 at interface 1, and 2, 5 and 0 at interface 2. The cell has the bonds of a model of SiO₂ on Si(001). That is one of 48 networks that were annealed by switching bonds under a model of springs, with six H atoms on chosen sorts of site. The learned potential PET-MAD relaxed the lowest, and r²SCAN chose among eight for a low energy, a clean gap, a small field in the channel and a usual density. The cell was aged until 47 anneals and pushes with PET-MAD proposed nothing that r²SCAN put 0.01 eV lower. r²SCAN then relaxed its atoms and its period. A real interface has many local structures, and this is only one. The disorder of so small a cell leaves a built-in field of about 0.5 V/nm in the film, in HSE06, which shifts its levels with depth. The alloy's order has two planes of pure Si and two of half Ge in turn, which a trend with depth will follow. The three planes beside interface 2 have no Ge.", "method": "Plane-wave PAW DFT in our DFT code, with waves that fade out about a cutoff of 510 eV and end at 561, the one k-point (¼, ¼, ¼) and 0.01 eV of Gaussian smearing. The meta-GGA r²SCAN and the screened hybrid HSE06 each relaxed all the atoms, at a fixed lattice. The learned potential PET-MAD, which knows no charge, relaxed 46 starts of the bare defect and 48 with the passivant, and proposed their forms. Rough neutral single points, and then the relaxed states' orbitals, suggested which charges could be stable with the Fermi level between about -1.6 and 2.5 eV on HSE06's scale below. No charge past ±4 was tried, nor past ±2 in a cell that differs from the clean one only by an O atom or an added H. r²SCAN relaxed the likeliest forms, and any that were built by rule, with the charge +2, +1 or 0 when bare and +1, 0 or −1 with the passivant. In each charge that the bare defect or the passivated one held, it also relaxed any new form among the lowest two that another learned potential found from those forms and 32 or more distortions. For the bare and the passivated defect that search had two rounds, whose starts and forms are counted together, repeats included. The second had more and other distortions, and handed up to twice as many forms to r²SCAN. HSE06 relaxed the lowest of them, and further starts. Each charge's lowest state was then solved again with a free spin and a search for lower electronic states. A charge counts only if it stays at the defect, and its periodic images are removed by this study's own solution of Komsa and Pasquarello's model for layered dielectrics. The single points are only of the charges that HSE06 holds. So small a cell can't show a shallow level. A layer's band edges are calculated apart, in the same functional on a k-mesh, and lined up by the potential at its inner atoms. They are the bulk material's, and lack a thin layer's confinement, though a monolayer's are those of the lone sheet. A crystal's have r²SCAN's shift from spin–orbit coupling, which nothing else has, and a glass's lie in the tails of its bands. No energy has vibrations or temperature.", "known_errors": "Against 10 measured activation energies of H₂'s reaction with dangling bonds and of the H's loss, with zero-point terms, HSE06 was 0.35 eV off on average (16% of their size). That missed our marks, but beat predicting no change between like cases. The others' mean misses were: HISS 0.36 eV (17%), r²SCAN 0.39 eV (18%). At the Si and Ge of a channel, its barriers counted from H₂ in the gas were on average 0.33 eV too low (21%), and its energies to free an H atom 0.48 eV too high (18%). Some of the measured barriers count from H₂ dissolved in the oxide, which could move that first error by 0.1 eV (6%) either way. Those are all in Si, SiGe, SiC or SiO₂, and no other material's, passivant's or step's energy was checked. r²SCAN's anharmonic X–H stretches were on average 2.6% from 12 measured ones, some of them on free surfaces. That failed our check, as it did no better between like cases than predicting no change. Against 10 measured levels of dangling bonds at Si and SiC under SiO₂, HSE06 was 0.58 eV off on average (28% of the gap). That failed our check, as it did no better between like cases than predicting no change. On Si its +1/0 levels were on average 0.31 eV too low (28%), and its 0/−1 levels 0.13 eV too high (12%). On SiC those of a C adatom over a second-layer C, which may not be the measured centre, were 2.01 eV too high (62%). Against 46 measured levels of main-group defects in bulk crystals, placed in the middle of such stacks' channels, HSE06 gave a value for 43, and was 0.13 eV off on average (7% of the gap). That missed our marks, but beat predicting no change between like cases. Against 24 measured levels of transition metals placed likewise, HSE06 was 0.18 eV off on average (13% of the gap). That passed our check. Against 9 measured levels in insulators, which are less surely assigned, HSE06 gave a value for 7, and was 0.54 eV off on average (8% of the insulator's calculated gap), mostly too low. That missed our marks, but beat predicting no change between like cases. Against 36 measured valence offsets at insulators, HSE06 was 0.73 eV off on average (36% of their size), mostly too low. That missed our marks, but beat predicting no change between like cases. HSE06's isotropic hyperfine couplings were a median of 22% from 9 measured ones. That missed our marks, but beat predicting no change between like cases. A 4×4 k-mesh moved r²SCAN's formation energies of seven defects by up to 0.03 eV (about 1%) in a stack on Si that is 12 Å wide, and a Si vacancy's by 0.18 eV (about 5%) in one of 11 Å. The search for forms had one round unless the method says two, and it can miss a lower one, above all in a glass. After one round, a harder search put some charge over 0.1 eV lower in r²SCAN in 18 of 70 random defects, by 0.55 eV on average (19% of those formation energies) and up to 1.3. After two, a third round did so in 8 of 50 others, by 0.47 eV on average (23% of those formation energies) and up to 1.0. A state with fewer than two unpaired electrons had our DFT code's light search for lower electronic states, and its standard one lowered none of 180 such states. In 139 defects, VASP's r²SCAN levels on the same structures differed by 0.02 eV on average (0.8% of the first layer's HSE06 gap). In 73 cases drawn at random, a wider search from another seed found a passivated form over 0.1 eV lower in r²SCAN for 21, by up to 3.44 eV (74% of its binding energy). In 69 cases, VASP's r²SCAN binding energy on the same structures differed by 0.03 eV on average (0.5%).", "notes": ["The lone interstitial: In HSE06's charge +1 it brings the new bonds Si55–H209 and Ge61–H209. In HSE06's charge −1 it brings the new bond Si64–H209.", "Bare: Other charges were tried only in r²SCAN, which gave none that HSE06 took up. This cell can't show a shallow level."], "conventions": "Edges, levels and orbitals count from each functional's own valence edge of Si₀.₇₅Ge₀.₂₅, where that layer comes nearest to the bare defect, though a lone interstitial inside that layer counts from the edge at its own place. A built-in field makes that edge vary with depth, which moves any energy that changes the charge. A binding energy is what it takes to remove the passivant, and a reaction energy is negative where passivation gives energy off. An energy at an edge or at mid-gap has the Fermi level there in Si₀.₇₅Ge₀.₂₅, and each defect in its lowest held charge. Atoms keep their numbers in the clean stack, added ones follow those, and z runs across the layers. Each near atom is at its periodic image nearest the defect, so a bond may cross the cell's edge. An IAO charge is an atom's charge in our DFT code's intrinsic atomic orbitals.", "band_edges_eV": {"HSE06": {"Si₀.₇₅Ge₀.₂₅": {"valence": 0.0, "conduction": 0.91}, "amorphous SiO₂": {"valence": -3.75, "conduction": 3.72}}, "HISS": {"Si₀.₇₅Ge₀.₂₅": {"valence": 0.0, "conduction": 1.17}, "amorphous SiO₂": {"valence": -4.27, "conduction": 4.27}}, "TASK": {"Si₀.₇₅Ge₀.₂₅": {"valence": 0.0, "conduction": 0.84}, "amorphous SiO₂": {"valence": -3.57, "conduction": 4.93}}, "r²SCAN": {"Si₀.₇₅Ge₀.₂₅": {"valence": 0.0, "conduction": 0.57}, "amorphous SiO₂": {"valence": -3.15, "conduction": 3.21}}, "G₀W₀ from HSE06, in the bulk crystal, on HSE06's scale, with no like correction to the defect's levels": {"known_error": "G₀W₀'s edges aren't shown to be better than the hybrids'. It has no vertex terms or vibrations, its gap of Si is 1.41 eV, or 26% over the 1.12 measured at room temperature, and a start from r²SCAN made seven crystals' gaps 6 to 15% narrower.", "Si₀.₇₅Ge₀.₂₅": {"valence": -0.55, "conduction": 0.63}}}, "binding_energy_eV": {"against a free H atom": {"with both in charge 0": {"HSE06": 1.67, "HISS": 1.79, "r²SCAN": 1.8}, "at the valence edge": {"HSE06": 2.24, "HISS": 2.47, "r²SCAN": 2.14}, "at mid-gap": {"HSE06": 1.78, "HISS": 1.88, "r²SCAN": 1.85}, "at the conduction edge": {"HSE06": 1.93, "HISS": 1.94, "r²SCAN": 1.95}}, "against interstitial H, as found at one place 8.3 Å into the Si₀.₇₅Ge₀.₂₅": {"at the valence edge, where HSE06 gives that the charge +1": {"HSE06": 1.08, "r²SCAN": 1.09}, "at mid-gap, where HSE06 gives that the charge −1": {"HSE06": 1.08, "r²SCAN": 1.01}, "at the conduction edge, where HSE06 gives that the charge −1": {"HSE06": 0.77, "r²SCAN": 0.83}}}, "reaction_energy_at_mid-gap_eV": {"exchanging atoms with H₂ molecules": {"HSE06": 0.48, "HISS": 0.38, "r²SCAN": 0.48}}, "effect on the gap of Si₀.₇₅Ge₀.₂₅": {"bare, it is neutral across the gap; with the passivant, it has a deep level in the gap": ["HSE06", "HISS", "TASK", "r²SCAN"]}, "lowest_held_charges_as_the_Fermi_level_rises_through_that_gap": {"bare": {"HSE06": ["0"], "HISS": ["0"], "TASK": ["0"], "r²SCAN": ["0"]}, "passivated": {"HSE06": ["+1", "0", "−1"], "HISS": ["+1", "0", "−1"], "TASK": ["+1", "0", "−1"], "r²SCAN": ["+1", "0", "−1"]}}, "charge_transition_levels_eV": {"bare": "No deep level was found.", "passivated": {"+1/0": {"HSE06": 0.57, "HISS": 0.68, "TASK": 0.38, "r²SCAN": 0.34}, "0/−1": {"HSE06": 0.65, "HISS": 1.03, "TASK": 0.41, "r²SCAN": 0.42}}}, "agreement_of_the_functionals": {"spread_of_the_binding_energy_at_mid-gap": "0.10 eV, or 6% of HSE06's binding energy", "all_give_the_reaction_with_the_elements_one_sign": true}, "bare_at_mid-gap_in_HSE06": [{"charge": "0", "net_spin_moment_mu_B": 0, "atoms": [{"atom": "Si99", "bonds_angstrom": {"O190": 1.657, "Si92": 2.364, "Ge91": 2.4, "Si98": 2.597}, "bond_angles_degrees": [99.2, 102.8, 105.1, 107.9, 111.4, 128.0], "iao_charge": 0.58, "iao_charge_in_the_clean_stack": 1.11}, {"atom": "Si98", "bonds_angstrom": {"O203": 1.659, "Ge95": 2.323, "Si90": 2.325, "Si99": 2.597}, "bond_angles_degrees": [97.2, 101.6, 107.9, 109.1, 111.8, 129.1], "iao_charge": 0.58, "iao_charge_in_the_clean_stack": 1.08}], "distances_across_the_defect_angstrom": {"Si99–Si98": 2.6}, "new_bonds_angstrom": {"Si98–Si99": 2.6}, "largest_move_of_a_host_atom_angstrom": {"within 5 Å": 0.28, "beyond": 0.21}, "included_correction_for_periodic_images_eV": 0.0}], "passivated_in_HSE06": [{"charge": "+1", "net_spin_moment_mu_B": 0, "atoms": [{"atom": "H209", "bonds_angstrom": {"Si99": 1.667, "Si98": 1.812}, "bond_angles_degrees": [153.3], "iao_charge": -0.16}, {"atom": "Si99", "bonds_angstrom": {"O190": 1.62, "H209": 1.667, "Si92": 2.334, "Ge91": 2.359}, "bond_angles_degrees": [100.2, 106.7, 107.1, 111.3, 113.2, 116.9], "iao_charge": 0.81, "iao_charge_in_the_clean_stack": 1.11}, {"atom": "Si98", "bonds_angstrom": {"O203": 1.61, "H209": 1.812, "Ge95": 2.284, "Si90": 2.306}, "bond_angles_degrees": [93.2, 104.7, 107.8, 109.3, 113.9, 124.8], "iao_charge": 0.82, "iao_charge_in_the_clean_stack": 1.08}], "distances_across_the_defect_angstrom": {"Si99–Si98": 3.39}, "new_bonds_angstrom": {"Si98–H209": 1.81, "Si99–H209": 1.67}, "largest_move_of_a_host_atom_angstrom": {"within 5 Å": 0.24, "beyond": 0.07}, "localised_orbitals": [{"eV": 0.79, "spin": "both", "filling": 0.0, "share_on_the_near_atoms": 0.63, "largest_shares": {"Si98": 0.17, "H209": 0.12, "Si99": 0.11, "Si90": 0.04}}], "included_correction_for_periodic_images_eV": 0.05, "near_atoms_angstrom": {"H209": [-0.35, 0.2, -0.57], "Si98": [1.02, -0.9, -1.02], "Si99": [-1.61, 1.24, -0.92], "O203": [1.7, -1.43, 0.34], "O190": [-2.2, 1.77, 0.49], "O108": [-1.05, -2.68, -0.51], "O200": [1.41, 2.16, 1.82], "Si90": [-0.37, -2.43, -2.03], "Ge95": [2.5, 0.45, -2.13], "Si92": [-0.49, 2.8, -2.25], "Si123": [2.99, -1.97, 1.17], "Si105": [2.01, 3.2, 0.7], "Ge91": [-3.17, 0.0, -2.18], "Si84": [0.93, 1.51, -3.6], "Ge103": [3.63, 1.83, -0.41], "O157": [-0.1, -2.41, 3.32], "O166": [-1.73, -0.4, 3.73], "Si81": [-1.78, -1.32, -3.58], "O188": [2.46, -2.23, 2.64]}}, {"charge": "0", "net_spin_moment_mu_B": 1, "atoms": [{"atom": "H209", "bonds_angstrom": {"Si98": 1.488}, "iao_charge": -0.11}, {"atom": "Si99", "bonds_angstrom": {"O190": 1.638, "Si92": 2.328, "Ge91": 2.347}, "bond_angles_degrees": [110.9, 113.8, 115.6], "iao_charge": 0.57, "iao_charge_in_the_clean_stack": 1.11}, {"atom": "Si98", "bonds_angstrom": {"H209": 1.488, "O203": 1.642, "Ge95": 2.296, "Si90": 2.309}, "bond_angles_degrees": [100.4, 107.1, 107.1, 109.9, 114.8, 116.4], "iao_charge": 0.67, "iao_charge_in_the_clean_stack": 1.08}], "distances_across_the_defect_angstrom": {"Si99–Si98": 3.43}, "new_bonds_angstrom": {"Si98–H209": 1.49}, "largest_move_of_a_host_atom_angstrom": {"within 5 Å": 0.83, "beyond": 0.15}, "hirshfeld_spins": {"Si99": 0.48, "Si92": 0.07}, "hyperfine_couplings_MHz": [{"atom": "Si99", "isotope": "Si-29", "isotropic": -397.7, "principal_values": [-520.6, -338.0, -334.6]}, {"atom": "Si98", "isotope": "Si-29", "isotropic": -89.8, "principal_values": [-93.9, -88.7, -86.9]}, {"atom": "Si83", "isotope": "Si-29", "isotropic": -37.2, "principal_values": [-48.7, -31.9, -30.9]}, {"atom": "Si92", "isotope": "Si-29", "isotropic": -36.1, "principal_values": [-46.6, -32.4, -29.4]}], "localised_orbitals": [{"eV": -0.29, "spin": "up", "filling": 1.0, "share_on_the_near_atoms": 0.51, "largest_shares": {"Si99": 0.25, "H209": 0.06, "Si92": 0.05, "Ge91": 0.05}}], "included_correction_for_periodic_images_eV": 0.0}, {"charge": "−1", "net_spin_moment_mu_B": 0, "atoms": [{"atom": "H209", "bonds_angstrom": {"Si98": 1.483}, "iao_charge": -0.12}, {"atom": "Si99", "bonds_angstrom": {"O190": 1.685, "Si92": 2.362, "Ge91": 2.387}, "bond_angles_degrees": [99.8, 104.8, 108.9], "iao_charge": 0.38, "iao_charge_in_the_clean_stack": 1.11}, {"atom": "Si98", "bonds_angstrom": {"H209": 1.483, "O203": 1.717, "Si90": 2.311, "Ge95": 2.318}, "bond_angles_degrees": [90.0, 96.8, 101.5, 109.3, 118.9, 128.6], "iao_charge": 0.57, "iao_charge_in_the_clean_stack": 1.08}], "distances_across_the_defect_angstrom": {"Si99–Si98": 2.91}, "new_bonds_angstrom": {"Si98–H209": 1.48}, "largest_move_of_a_host_atom_angstrom": {"within 5 Å": 0.94, "beyond": 0.18}, "localised_orbitals": [{"eV": 0.14, "spin": "both", "filling": 1.0, "share_on_the_near_atoms": 0.71, "largest_shares": {"Si99": 0.32, "Si92": 0.08, "Si98": 0.07, "Ge91": 0.06}}], "included_correction_for_periodic_images_eV": 0.02}], "hydrogen's_vibrations_in_r²SCAN": {"charge": "+1", "harmonic_modes_of_its_H_with_all_other_atoms_held_per_cm": [677, 856, 1232], "their_zero_point_energy_eV": {"H": 0.171, "D": 0.121}}, "higher_forms_with_the_passivant": {"charge +1": {"r²SCAN": [{"eV_higher": 0.52, "net_spin_moment_mu_B": 0, "new_bonds_angstrom": {"Si90–H209": 1.59, "Si98–Si99": 2.6, "Si98–H209": 1.64}, "broken_bonds_angstrom": {"Si90–Si98": 2.95}}, {"eV_higher": 0.86, "net_spin_moment_mu_B": 0, "new_bonds_angstrom": {"Si98–Si99": 2.62, "O108–H209": 0.97}}, {"eV_higher": 0.99, "net_spin_moment_mu_B": 0, "new_bonds_angstrom": {"Si98–Si99": 2.57, "O203–H209": 0.98}}, {"eV_higher": 1.08, "net_spin_moment_mu_B": 0, "new_bonds_angstrom": {"Si98–Si99": 2.58, "O190–H209": 0.98}}, {"eV_higher": 1.3, "net_spin_moment_mu_B": 0, "new_bonds_angstrom": {"Si98–Si99": 2.64, "O200–H209": 0.97}}]}, "charge 0": {"HSE06": [{"eV_higher": 0.11, "net_spin_moment_mu_B": 1, "new_bonds_angstrom": {"Si99–H209": 1.55}}], "r²SCAN": [{"eV_higher": 0.06, "net_spin_moment_mu_B": 1, "new_bonds_angstrom": {"Si99–H209": 1.49}}, {"eV_higher": 0.1, "net_spin_moment_mu_B": 1, "new_bonds_angstrom": {"Si99–H209": 1.57}}, {"eV_higher": 0.18, "net_spin_moment_mu_B": 1, "new_bonds_angstrom": {"Si98–H209": 1.49}}]}, "charge −1": {"r²SCAN": [{"eV_higher": 0.23, "net_spin_moment_mu_B": 0, "new_bonds_angstrom": {"Si99–H209": 1.49}}, {"eV_higher": 0.33, "net_spin_moment_mu_B": 0, "new_bonds_angstrom": {"Si98–H209": 1.49}}, {"eV_higher": 0.49, "net_spin_moment_mu_B": 0, "new_bonds_angstrom": {"Si99–H209": 1.51}}]}}, "run_times": ["r²SCAN relaxation in our DFT code, 36 runs (207 to 209 atoms): 37 to 507 s each on 16 vCPUs (AMD EPYC, AMD EPYC 9755, AMD EPYC 9R45, Intel Xeon, Intel Xeon 6975P-C, Intel Xeon Platinum 8488C).", "search of the defect's forms with the learned potential PET-MAD, 6 runs (207 to 209 atoms): 164 to 277 s each on 16 vCPUs (AMD EPYC, Intel Xeon).", "r²SCAN single point with a search for lower states in our DFT code, 5 runs (207 to 209 atoms): 89 to 239 s each on 16 vCPUs (AMD EPYC, AMD EPYC 9R45, Intel Xeon 6975P-C).", "r²SCAN rough single points on the proposed forms in our DFT code, 13 runs (207 to 209 atoms): 16 to 177 s each on 16 vCPUs (AMD EPYC, AMD EPYC 9755, Intel Xeon, Intel Xeon 6975P-C, Intel Xeon Platinum 8488C).", "relaxations with a learned potential, and not DFT, 15 runs (207 to 209 atoms): 5 to 10 s each on one shared H100.", "HSE06 relaxation in our DFT code, 8 runs (208 to 209 atoms): 219 to 1,357 s each on 16 vCPUs (AMD EPYC, AMD EPYC 9755, AMD EPYC 9R45, Intel Xeon, Intel Xeon 6975P-C).", "HSE06 single point with a search for lower states in our DFT code, 4 runs (208 atoms): 29 to 34 s each on one H100.", "HSE06 relaxation in our DFT code (207 atoms): 17 s on one H200.", "HSE06 single point with a search for lower states in our DFT code (207 atoms): 34 s on one H200.", "HISS single point with a search for lower states in our DFT code, 2 runs (207 to 208 atoms): 49 to 58 s each on one H200.", "TASK single point with a search for lower states in our DFT code, 2 runs (207 to 208 atoms): 91 to 122 s each on 16 vCPUs (AMD EPYC, Intel Xeon).", "r²SCAN relaxation in our DFT code, 27 runs (208 atoms): 10 to 31 s each on one H100.", "r²SCAN single point with a search for lower states in our DFT code, 3 runs (208 atoms): 10 to 12 s each on one H100.", "HSE06 relaxation in our DFT code, 4 runs (208 atoms): 14 to 34 s each on one H100.", "HISS single point with a search for lower states in our DFT code, 3 runs (208 atoms): 43 to 45 s each on one H100.", "TASK single point with a search for lower states in our DFT code, 3 runs (208 atoms): 11 to 12 s each on one H100.", "r²SCAN displacements of hydrogen in our DFT code (208 atoms): 194 s on 16 vCPUs (AMD EPYC 9755).", "HSE06 single point with a search for lower states in our DFT code, 3 runs (209 atoms): 539 to 1,024 s each on 32 vCPUs (AMD EPYC 9755, Intel Xeon)."]}